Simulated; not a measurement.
{"formula": "Au7InGe2", "space_group": "I4/mmm", "property": "orbital make-up of the electronic states", "method": {"name": "r²SCAN, with Löwdin's projections of the states", "program": "our DFT code", "known_error": "In our tests on 61 crystals, our DFT code and VASP agreed within 0.05 eV on a centre and 1 point on a share nine times in ten, but another choice of orbitals often changes a share by 10 to 60% of itself, and typically moves a centre by 0.1 eV, or by 0.3 for an early metal's d and 0.7 for a metal's p."}, "notes": ["Our DFT code projects the states on free atoms' orbitals, made orthogonal by Löwdin's method, and our own script averages over energy, so counts and shares are approximate.", "A shell's centre is the mean energy of the middle 80% of its filled states, over all its element's atoms, and its marks are the means around their 10% and 90% points. Its count includes its share of the bonds, so a formally empty shell has one too.", "Energies are from the Fermi level, and states are counted down to −12 eV, or −17 for In 5s, In 5p, Ge 4s and Ge 4p. A shell may have gaps between its marks, so its centre is a mean and needn't be a level. Weight in a distant band can pull a mark far out, and the centre too.", "Densities of states are of both spins, and are converged to about 5%, except beside narrow peaks and in dips. Those at the Fermi level are averaged over about 0.1 eV, so beside a steep edge they take in its tail.", "The rest of the states lies in shells that aren't named, such as most elements' outer s, or in no orbital, as between the atoms. Most metals' empty p shells aren't projected on, so their neighbours' counts and shares take in part of that weight.", "These states are calculated without spin–orbit coupling, which would split Au 5d and In 5p."], "structure": {"cell": {"a": 4.332, "c": 20.247}, "sites": [["Au", "2a", 0, 0, 0], ["Au", "4d", 0, 0.5, 0.25], ["Au", "8g", 0, 0.5, 0.0975], ["In", "2b", 0, 0, 0.5], ["Ge", "4e", 0, 0, 0.1744]], "relaxed_in": "r²SCAN", "starting_structure": "a calculated one from the Alexandria database"}, "values": {"filled_shells": {"Au 5d": {"electrons_per_atom": 9.7, "centre_eV": -4.74, "lower_mark_eV": -6.4, "upper_mark_eV": -3.0}, "In 5s": {"electrons_per_atom": 1.3, "centre_eV": -6.23, "lower_mark_eV": -8.9, "upper_mark_eV": -0.9}, "In 5p": {"electrons_per_atom": 2.4, "centre_eV": -4.17, "lower_mark_eV": -7.5, "upper_mark_eV": -0.5}, "Ge 4s": {"electrons_per_atom": 1.6, "centre_eV": -8.99, "lower_mark_eV": -11.1, "upper_mark_eV": -1.5}, "Ge 4p": {"electrons_per_atom": 3.1, "centre_eV": -4.28, "lower_mark_eV": -7.1, "upper_mark_eV": -0.7}}, "states_at_the_fermi_level_per_eV_per_atom": 0.35, "mean_states_per_eV_per_atom_in_ranges_from_the_fermi_level": {"−1.5 to 0 eV": 0.36, "−0.3 to 0 eV": 0.36, "0 to 0.3 eV": 0.35, "0 to 1.5 eV": 0.3}, "shares_at_the_fermi_level_percent": {"Ge 4p": 25, "Au 5d": 24, "In 5p": 13, "Ge 4s": 7, "In 5s": 5, "the rest": 26}, "states_at_the_fermi_level_per_eV_per_atom_of_its_element": {"Au 5d": 0.12, "In 5s": 0.18, "In 5p": 0.48, "Ge 4s": 0.12, "Ge 4p": 0.44}}, "ground_state": {"method": "r²SCAN", "program": "our DFT code", "energy_above_hull_meV_per_atom": 86, "magnetic_order": "none"}, "notes_on_the_results": {"notes": ["Within 1.5 eV of the Fermi level the density of states, per eV and atom and averaged over about 0.1 eV, is highest (0.43) at the lower end of that range. Within 1.5 eV of the Fermi level it is lowest (0.26) at +1.00 eV."]}, "run_times": {"this_property": ["Our DFT code, r²SCAN single point with density of states (10 atoms, 9×9×9 k-mesh, 16×16×16 k-mesh for the density of states): 58 s on 16 vCPUs (Intel Xeon)."]}}